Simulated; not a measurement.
{"formula": "Cd4BeS5", "space_group": "I-4", "property": "Pockels effect", "method": {"name": "r²SCAN perturbation theory for χ⁽²⁾, the Raman tensors, the Born charges and the vibrations at Γ, in a clamped cell at 0 K and at low optical frequency", "program": "The DFT code, with our own scripts for combining those by Veithen, Gonze and Ghosez's formula", "known_error": "In our tests on ten bulk crystals with gaps over 1.5 eV in r²SCAN, a main entry was typically 16% from the measured one and 0.6 to 1.3 times it, but three or four times off against films of AlN and GaN, and other entries were rougher."}, "notes": ["r is in Voigt's notation, with x, y and z along a, b and c. Symmetry gives the entries that aren't listed, and all change sign in the inverted crystal.", "Each largest value is over all polarisations of the light and directions of the field. The field's sense, which isn't given, is the one that makes r positive, and its parts' signs follow that.", "A field E changes the refractive index n by −n³rE/2.", "The remaining notes are on the crystal's structure and ground state.", "The gap in r²SCAN is typically 20 to 30% too narrow, by our tests."], "values": {"largest_r_pm_per_V": 3.03, "largest_n3r_pm_per_V": 38.6, "largest_n3r_over_the_permittivity_along_the_field_pm_per_V": 4.23, "of_the_largest_r": {"light_polarised": "at θ = 54° from z and φ = 25° from x", "field": "at θ = 57° from z and φ = 27° from x", "electrons_part_pm_per_V": 1.98, "ions_part_pm_per_V": 1.05, "clamped_permittivity_along_the_field": 9.12, "vibrations_that_give_most": [{"frequency_cm-1": 202, "part_pm_per_V": 0.68, "kinetic_energy": "65% on S and 29% on Cd"}, {"frequency_cm-1": 208, "part_pm_per_V": 0.33, "kinetic_energy": "65% on S and 29% on Cd"}, {"frequency_cm-1": 94, "part_pm_per_V": 0.29, "kinetic_energy": "88% on Cd and 10% on S"}]}, "r_pm_per_V": {"r41": -2.1, "r63": -1.97, "r51": -1.63, "r13": -1.62}, "electrons_parts_pm_per_V": {"r41": -1.32, "r63": -1.33, "r51": -1.08, "r13": -1.09}, "ions_parts_pm_per_V": {"r41": -0.77, "r63": -0.64, "r51": -0.55, "r13": -0.53}, "refractive_indices_for_light_polarised": {"across c": 2.333, "along c": 2.341}}, "structure": {"cell": {"a": 8.922, "c": 5.691}, "sites": [["Cd", "8g", 0.1045, 0.2902, 0.4999], ["Be", "2a", 0, 0, 0], ["S", "2c", 0, 0.5, 0.25], ["S", "8g", 0.0837, 0.8217, 0.786]], "relaxed_in": "r²SCAN", "starting_structure": "a calculated one, made by putting other elements into a structure from the Materials Project or the Crystallography Open Database and relaxing it with the learned potential PET-OMat"}, "ground_state": {"method": "r²SCAN", "program": "dft", "energy_above_hull_meV_per_atom": 25, "magnetic_order": "none"}, "notes_on_the_results": {"notes": ["The electrons' response keeps r²SCAN's own gap, which is about 2.0 eV on its k-mesh, though a mesh can miss the band edges. The cell is clamped, as above its acoustic resonances, so the part that a piezoelectric strain adds is left out.", "The product n³r is largest for about the same light and field as r.", "The ratio of n³r to the clamped permittivity along the field is largest for about the same light and field as r."]}, "run_times": {"this_property": ["r²SCAN DFPT Raman tensors and χ⁽²⁾ with their ground state (10 atoms, 4×4×4 k-mesh, 7×7×7 k-mesh for the density and further k-points of its own for the field's response): 3.1 min on 16 vCPUs (AMD EPYC).", "r²SCAN DFPT Γ-point phonons, permittivity and Born charges with their ground state (10 atoms, 81 k-points, further k-points of its own for the field's response): 49 s on 16 vCPUs (AMD EPYC).", "Together these used 63 vCPU-minutes."]}}